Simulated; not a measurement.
{"formula": "YPdSn", "space_group": "Pnma", "property": "orbital make-up of the electronic states", "method": {"name": "r²SCAN, with Löwdin's projections of the states", "program": "our DFT code", "known_error": "In our tests on 61 crystals, our DFT code and VASP agreed within 0.05 eV on a centre and 1 point on a share nine times in ten, but another choice of orbitals often changes a share by 10 to 60% of itself, and typically moves a centre by 0.1 eV, or by 0.3 for an early metal's d and 0.7 for a metal's p."}, "notes": ["Our DFT code projects the states on free atoms' orbitals, made orthogonal by Löwdin's method, and our own script averages over energy, so counts and shares are approximate.", "A shell's centre is the mean energy of the middle 80% of its filled states, over all its element's atoms, and its marks are the means around their 10% and 90% points. Its count includes its share of the bonds, so a formally empty shell has one too.", "Energies are from the Fermi level, and states are counted down to −12 eV, or −17 for Y 4d, Sn 5s and Sn 5p. A shell may have gaps between its marks, so its centre is a mean and needn't be a level. Weight in a distant band can pull a mark far out, and the centre too.", "Densities of states are of both spins, and are converged to about 5%, except beside narrow peaks and in dips. Those at the Fermi level are averaged over about 0.1 eV, so beside a steep edge they take in its tail.", "The rest of the states lies in shells that aren't named, such as most elements' outer s, or in no orbital, as between the atoms. Most metals' empty p shells aren't projected on, so their neighbours' counts and shares take in part of that weight.", "The d shell of Y is wide enough to take in part of the neighbours' states, so its weight in the filled states and at the Fermi level can be too high.", "These states are calculated without spin–orbit coupling, which would split Sn 5p."], "structure": {"cell": {"a": 7.228, "b": 4.617, "c": 7.933}, "sites": [["Y", "4c", 0.0087, 0.25, 0.2071], ["Pd", "4c", 0.2985, 0.25, 0.9167], ["Sn", "4c", 0.1959, 0.25, 0.5883]], "relaxed_in": "r²SCAN", "starting_structure": "a calculated one from the Materials Project"}, "values": {"filled_shells": {"Y 4d": {"electrons_per_atom": 2.0, "centre_eV": -2.28, "lower_mark_eV": -6.4, "upper_mark_eV": -0.3}, "Pd 4d": {"electrons_per_atom": 9.3, "centre_eV": -3.34, "lower_mark_eV": -4.3, "upper_mark_eV": -2.1}, "Sn 5s": {"electrons_per_atom": 1.3, "centre_eV": -7.82, "lower_mark_eV": -8.9, "upper_mark_eV": -3.6}, "Sn 5p": {"electrons_per_atom": 3.0, "centre_eV": -2.62, "lower_mark_eV": -4.7, "upper_mark_eV": -0.5}}, "states_at_the_fermi_level_per_eV_per_atom": 0.43, "mean_states_per_eV_per_atom_in_ranges_from_the_fermi_level": {"−1.5 to 0 eV": 0.62, "−0.3 to 0 eV": 0.51, "0 to 0.3 eV": 0.38, "0 to 1.5 eV": 0.48}, "shares_at_the_fermi_level_percent": {"Y 4d": 44, "Sn 5p": 33, "Pd 4d": 16, "Sn 5s": 2, "the rest": 6}, "states_at_the_fermi_level_per_eV_per_atom_of_its_element": {"Y 4d": 0.56, "Pd 4d": 0.21, "Sn 5s": 0.021, "Sn 5p": 0.42}}, "ground_state": {"method": "r²SCAN", "program": "our DFT code", "energy_above_hull_meV_per_atom": 0, "magnetic_order": "none"}, "notes_on_the_results": {"notes": ["Within 1.5 eV of the Fermi level the density of states, per eV and atom and averaged over about 0.1 eV, is highest (0.91) at +0.90 eV. It stays above half of that from +0.68 to +1.28 eV. Within 1.5 eV of the Fermi level it is lowest (0.30) at +0.45 eV."]}, "run_times": {"this_property": ["Our DFT code, r²SCAN single point with density of states (12 atoms, 200 k-points, 1,134-point k-mesh for the density of states): 31 s on 16 vCPUs (AMD EPYC)."]}}